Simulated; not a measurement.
{"formula": "Ca2SeCl2", "space_group": "R-3m", "property": "refractive index and optical absorption", "method": {"name": "r²SCAN+rVV10 by independent particles, moved to HSE06's gap, without excitons, local fields, phonons or spin–orbit coupling", "program": "dft", "known_error": "In our tests on 54 crystals with direct gaps over 1.2 eV, it missed the refractive index measured below the gap by 3% on average, while Abbe numbers were about a quarter too high, and absorption near the edge was often only half the measured."}, "notes": ["Local fields would lower the index and the absorption most for light polarised perpendicular to its layers. In our tests on four layered semiconductors, that index less the one within the layers was 0.2 to 0.6 too high, so a large birefringence may be half the real one, and a small one many times too small or of the wrong sign.", "Coordinates of k are in the reciprocal axes of the conventional cell.", "The remaining notes are on the crystal's structure and ground state.", "The gap in r²SCAN+rVV10 is typically 20 to 30% too narrow, by our tests."], "structure": {"cell": {"a": 4.129, "c": 27.324}, "sites": [["Ca", "6c", 0, 0, 0.3968], ["Se", "3a", 0, 0, 0], ["Cl", "6c", 0, 0, 0.2201]], "relaxed_in": "r²SCAN+rVV10", "starting_structure": "a calculated one from the Alexandria database"}, "values": {"refractive_index_at_long_wavelengths": 1.89, "electronic_permittivity": 3.56, "refractive_index_at_589_nm": 1.94, "refractive_index_at_589_nm_by_polarisation": {"across c": 1.95, "along c": 1.9}, "birefringence_at_long_wavelengths": 0.041, "birefringence_at_589_nm": 0.049, "abbe_number": 26, "onset_of_direct_absorption_at_1_per_μm_eV": 4.99, "onset_above_band_gap_eV": 0.65, "onset_of_direct_absorption_at_10_per_μm_eV": 5.03, "direct_absorption_at_589_nm_per_μm": 0, "efficiency_of_an_ideal_solar_cell_0.5_μm_thick_by_direct_absorption_percent": 0.0}, "ground_state": {"method": "r²SCAN+rVV10", "program": "dft", "energy_above_hull_meV_per_atom": 24, "magnetic_order": "none"}, "notes_on_the_results": {"notes": ["Every transition is moved up by 0.69 eV, which makes the least direct gap 4.99 eV, as in HSE06. The band gap in HSE06 is 4.34 eV, and without phonons nothing is absorbed between the two.", "The transition across r²SCAN+rVV10's least direct gap, at the zone-boundary point k = (0, 0.5, 1), is allowed: its Kane energy 2|p|²/m is 2.18 eV, as a mean over polarisations (3.3 across c and 0.00 along c).", "Some polarisation reaches 1 per μm at 4.99 eV, and at 5.32 eV all of them do, a spread of 0.34 eV. By axis, it is first reached at 4.99 eV across c and 5.32 eV along c.", "Up to 12 eV, the mean ε₂, smoothed by 0.1 eV, has peaks of 3.8 at 5.5 eV and 6.2 at 8.4 eV.", "Spin–orbit coupling, which is left out, narrows the band gap by 0.13 eV, but hardly changes the least direct one.", "The onsets share the error of HSE06's gap. In our tests on crystals other than halides to which it gave 4 to 6 eV, HSE06 missed 14 measured band gaps by 0.4 eV on average, nearly always too narrow, and 28 edges of absorption by as much, either way."]}, "run_times": {"this_property": ["HSE06 single point with band energies (5 atoms, 49 k-points, bands at 3 k-points): 19 s on 16 vCPUs (Intel Xeon).", "r²SCAN+rVV10 single point with independent-particle optics (5 atoms, 121 k-points, 60 bands, k·p interpolation between the k-points): 39 s on 4 vCPUs (Intel Xeon).", "r²SCAN+rVV10 single point with independent-particle optics (5 atoms, 121 k-points, 1 k-point for the optics, 23 empty bands): 16 s on 4 vCPUs (Intel Xeon).", "Together these used 8.7 vCPU-minutes."]}}